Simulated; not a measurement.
{"guest": "Si", "face": "Al₃Ta(110)", "about": "Si in place of Ta, from the face inwards. That bears on whether it gathers at the face of a growing film of Al3Ta, or is buried in it. The face was cut from the crystal with a = 3.85, c = 8.55 Å, with Al outermost.", "method": "Plane-wave PAW DFT in VASP 6.6.1, with its usual datasets at 450 eV. rev-vdW-DF2 made the structures, from the proposals of the learned potential PET-MAD. RPBE, BEEF-vdW and r²SCAN+rVV10 are single points on those, with all lengths scaled to each one's own lattice. The face is an ideal one, in a small cell with no other defect, and energies are electronic unless they say otherwise. The slab is Al42Ta12, 10.8 Å thick with its lowest 18 atoms held, in a cell of 0.70 nm² by 24.4 Å. Its k-mesh is 3×3 for structures and 4×4 shifted for energies, which are extrapolated from a Gaussian smearing of 0.2 eV, and have a dipole correction. The slab's runs have no spin, and each state was tested for a magnet from one start in rev-vdW-DF2. Against rev-vdW-DF2's, lengths are +0.9% in RPBE, +0.2% in BEEF-vdW, -0.5% in r²SCAN+rVV10. The guest is counted from solid Si, and the atom that it replaces from solid Ta, which needn't be in equilibrium with this compound.", "search": "One Ta atom was replaced in each of 2 of its planes. At each site, PET-MAD relaxed 32 starts up to 1.5 Å off the site, and DFT the lowest one or two that stayed within 2.4 Å of it and left the other atoms on theirs. Any structure in which whole planes of the film had slid was set aside, even if lower, since these values are for the unfaulted film. The guest may be lower between the atoms, on top of the face, or where a neighbour has filled the site, none of which is sought here, and nor is any barrier.", "known_errors": ["Our check against measurements, mostly quoted ones, had only lone atoms in pure metals, with no halogen and only two on a lattice site. It added the interstitials' zero-point energies. For the deepest H's energy against the enthalpy of solution in the bulk, in 14 cases (H), rev-vdW-DF2 was off by a mean 0.11 eV (24% of their mean size), and by 21% in the changes between them, which met our mark. The first figure is 42% in RPBE, 52% in BEEF-vdW and 23% in r²SCAN+rVV10. For the face's state against the deepest, beside the enthalpy of segregation, in 15 cases (C, S, Si and H), rev-vdW-DF2 was off by a mean 0.29 eV (23% of their mean size), and by 56% in the changes between them, which missed our mark. The first figure is 25% in RPBE, 25% in BEEF-vdW and 30% in r²SCAN+rVV10. Those on a lattice site were off by 0.70 eV (50%) and 0.75 eV (79%), against measurements that we had marked beforehand as weak.", "In random samples, the differences between a case's states and tops moved by a mean 0.01 eV (1% of their mean size) and at most 0.10 eV, in 174 cases, with two more k-points each way in rev-vdW-DF2. Lone atoms' formation energies then moved by a mean 0.01 eV (1% of their mean size) and at most 0.14 eV, in 171 cases. The Bader charges' grid wasn't tested.", "Our DFT code, a second code with its own datasets, differed on the energies between states and tops by a mean 0.02 eV (1% of their mean size) and at most 0.14 eV, in 122 cases, and in r²SCAN+rVV10 by a mean 0.02 eV (1% of their mean size) and at most 0.15 eV, in 122 cases. It didn't repeat the formation energies.", "On lattice sites, a larger slab moved those differences in rev-vdW-DF2 by a mean 0.11 eV (13% of their mean size) and at most 0.53 eV, in 18 cases, and the formation energies by a mean 0.09 eV (5% of their mean size) and at most 0.59 eV, in 20 cases.", "Between the atoms, a larger slab moved those differences in rev-vdW-DF2 by a mean 0.08 eV (4% of their mean size) and at most 0.37 eV, in 9 cases, and the formation energies by a mean 0.05 eV (4% of their mean size) and at most 0.20 eV, in 9 cases.", "With three times the starts, on the same potential, 1 of 119 states and 1 of 15 tops were new or over 0.05 eV lower."], "sites": [{"site_under_the_outermost_atoms_Å": 1.3, "the_guest_lies": "beside or over the vacancy, rather than in it", "formation_energy_eV": {"rev-vdW-DF2": 2.0, "RPBE": 2.08, "BEEF-vdW": 2.19, "r²SCAN+rVV10": 2.49, "range": "0.49 eV, 22% of their mean size", "signs": "agree"}, "energy_over_that_at_4.0_Å_eV": {"rev-vdW-DF2": -0.21, "RPBE": -0.17, "BEEF-vdW": -0.21, "r²SCAN+rVV10": -0.28, "range": "0.11 eV, 51% of their mean size", "signs": "agree"}, "in_rev-vdW-DF2": {"move_off_the_site_Å": 0.89, "height_over_the_clean_face's_outermost_atoms_Å": -0.37, "nearest_neighbours_Å": {"Al": [2.66, 2.66, 2.68, 2.68, 2.75, 2.76]}, "bader_charge_e": -1.29, "largest_move_of_a_film_atom_Å": 0.18, "it_and_its_neighbours_Å": "Si 0.00 0.00 -0.37; Al 2.22 1.38 0.14; Al 2.21 -1.38 0.14; Al -2.24 -1.38 0.14; Al -2.24 1.38 0.14; Al -0.02 2.65 -1.13; Al -0.02 -2.65 -1.13"}}, {"site_under_the_outermost_atoms_Å": 4.0, "the_guest_lies": "beside or over the vacancy, rather than in it", "formation_energy_eV": {"rev-vdW-DF2": 2.22, "RPBE": 2.25, "BEEF-vdW": 2.4, "r²SCAN+rVV10": 2.76, "range": "0.54 eV, 22% of their mean size", "signs": "agree"}, "in_rev-vdW-DF2": {"move_off_the_site_Å": 1.33, "height_over_the_clean_face's_outermost_atoms_Å": -2.64, "nearest_neighbours_Å": {"Al": [2.53, 2.6, 2.6, 2.6, 2.6, 2.95, 2.95], "Ta": [2.96, 2.96]}, "bader_charge_e": -1.55, "largest_move_of_a_film_atom_Å": 0.94, "it_and_its_neighbours_Å": "Si 0.00 0.00 -2.64; Al 0.00 0.00 -0.11; Al 2.20 -1.39 -2.59; Al -2.20 -1.39 -2.59; Al 2.20 1.39 -2.59; Al -2.20 1.39 -2.59; Al 0.00 -2.64 -3.95; Al 0.00 2.65 -3.95; Ta 0.00 -2.60 -1.24; Ta 0.00 2.60 -1.24"}}], "run_times": ["rev-vdW-DF2 single points on a crystal at several volumes in VASP, 3 runs (1 to 4 atoms): 395 to 444 s each on 16 vCPUs (AMD EPYC).", "RPBE single points on a crystal at several volumes in VASP, 3 runs (1 to 4 atoms): 23 to 73 s each on 16 vCPUs (AMD EPYC).", "BEEF-vdW single points on a crystal at several volumes in VASP, 3 runs (1 to 4 atoms): 386 to 571 s each on 16 vCPUs (AMD EPYC).", "r²SCAN+rVV10 single points on a crystal at several volumes in VASP, 3 runs (1 to 4 atoms): 97 to 367 s each on 16 vCPUs (AMD EPYC).", "a search with the learned potential PET-MAD, 3 runs (54 atoms): 41 to 48 s each on 16 vCPUs (AMD EPYC, Intel Xeon).", "rev-vdW-DF2 relaxation of a slab in VASP, with the learned potential PET-MAD choosing the steps, 4 runs (54 atoms): 358 to 495 s each on 16 vCPUs (AMD EPYC, Intel Xeon).", "rev-vdW-DF2 single point on a slab in VASP, with Bader's charges by critic2, 3 runs (54 atoms): 369 to 504 s each on 16 vCPUs (AMD EPYC).", "RPBE, BEEF-vdW and r²SCAN+rVV10 single points on a slab in VASP, 3 runs (54 atoms): 1,094 to 1,936 s each on 16 vCPUs (AMD EPYC, Intel Xeon).", "rev-vdW-DF2 test for spin in VASP, 3 runs (54 atoms): 732 to 915 s each on 16 vCPUs (AMD EPYC, Intel Xeon)."]}